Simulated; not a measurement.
{"formula": "ZnGaON", "space_group": "Pca2_1", "property": "self-trapping of a carrier as a small polaron", "of": {"carrier": "hole"}, "method": {"name": "r²SCAN supercell at one k-point, searched from several distortions in PBEsol, with the carrier's self-interaction avoided by taking its energy from an orbital of the distorted, neutral cell and its forces from a run with a twentieth of it", "program": "VASP 6.6.1, with our DFT code for the permittivities", "known_error": "In 34 cases in oxides and halides, of which only three were free holes, it agreed with measurement on whether a carrier traps itself."}, "notes": ["A starting distortion around a single atom was calculated for N and O, and for no other element. The valence-band top is mixed with Zn's 3d levels, which r²SCAN puts too high. That favours a free hole, so a hole that would trap itself may have been missed.", "The remaining notes are on the crystal's structure and ground state.", "The gap of an oxide of Zn, Cd, In or tetravalent Sn in r²SCAN is often half the real one."], "values": {"trapping_energy_eV": 0.0}, "structure": {"cell": {"a": 5.561, "b": 6.41, "c": 5.206}, "sites": [["Zn", "4a", 0.0792, 0.1336, 0], ["Ga", "4a", 0.0876, 0.6168, 0.0008], ["O", "4a", 0.0735, 0.1325, 0.3904], ["N", "4a", 0.0905, 0.6184, 0.3694]], "relaxed_in": "r²SCAN", "starting_structure": "a calculated one from the Open Quantum Materials Database"}, "ground_state": {"method": "r²SCAN", "program": "our DFT code", "energy_above_hull_meV_per_atom": 10, "magnetic_order": "none"}, "notes_on_the_results": {"notes": ["The supercell has 64 atoms, and its images lie 10.0 Å apart. In that cell, at one mean-value k-point, away from Γ, VASP relaxed two starting distortions with PBEsol, in which none bound the hole, and then the likeliest of them with r²SCAN. In r²SCAN, at that k-point, the undistorted cell's highest filled orbital is 43% on N, 26% on O, 17% on Zn and 14% on Ga, counting only what lies within spheres about the atoms.", "No self-trapped hole was found. From the likeliest starting structure it spread too far to count as localised in both functionals, even when the forces that it exerts on the atoms were artificially increased. So the trapping energy is given as 0. A large polaron, wider than the cell, isn't ruled out.", "The remaining notes are on the crystal's structure and ground state.", "The crystal lies 10 meV per atom above another structure of this formula, one from our own calculations in space group P3m1."]}, "run_times": {"this_property": ["Our DFT code, r²SCAN single point (16 atoms, 48 k-points): 11 s on 4 vCPUs (AMD EPYC).", "Our DFT code, r²SCAN DFPT Γ-point phonons, permittivity and Born charges with their ground state (16 atoms, 96 k-points, further k-points of its own for the field's response): 70 s on 16 vCPUs (AMD EPYC).", "pydefect, finite-size charge corrections, 2 runs: 3 s each on 4 vCPUs (AMD EPYC)."]}}